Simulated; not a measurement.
{"formula": "CaB5O8(OH)·H2O", "space_group": "P2_1/c", "property": "band gap under pressure", "method": {"name": "r²SCAN+rVV10, from cells of slightly less and more volume with the shape and atoms relaxed, at 0 K", "program": "dft", "known_error": "In our tests of r²SCAN on nine mostly stiff crystals without moments, the gap's dE/d ln V was on average 1.0 eV from the measured one and its dE/dP 7 meV per GPa, though a soft crystal's error per GPa can be many times that."}, "notes": ["The remaining notes are on the crystal's structure and ground state.", "The gap in r²SCAN+rVV10 is typically 20 to 30% too narrow, by our tests."], "caution": "Some of these results are doubtful; see the notes after them.", "values": {"gap_slope_with_pressure_meV_per_GPa": null, "gap_slope_with_log_volume_eV": null, "least_direct_gap_slope_with_log_volume_eV": null, "hydrostatic_bulk_modulus_GPa": null}, "structure": {"cell": {"a": 6.511, "b": 19.355, "c": 6.513, "beta": 119.4}, "sites": [["Ca", "4e", 0.1813, 0.1933, 0.0414], ["H", "4e", 0.1213, 0.0391, -0.0542], ["H", "4e", 0.1764, 0.5426, 0.093], ["H", "4e", 0.374, 0.0519, 0.1571], ["B", "4e", 0.0872, 0.155, 0.551], ["B", "4e", 0.2222, 0.6841, 0.3487], ["B", "4e", 0.3229, 0.6716, 0.0417], ["B", "4e", 0.3239, 0.0491, 0.6478], ["B", "4e", 0.4866, 0.6599, 0.7685], ["O", "4e", 0.0099, 0.1912, 0.3204], ["O", "4e", 0.0921, 0.6659, 0.8764], ["O", "4e", 0.1082, 0.0813, 0.5249], ["O", "4e", 0.2149, 0.0718, 0.0677], ["O", "4e", 0.2724, 0.6905, 0.5745], ["O", "4e", 0.3, 0.1884, 0.7257], ["O", "4e", 0.3337, 0.5217, 0.1632], ["O", "4e", 0.3902, 0.6721, 0.282], ["O", "4e", 0.4733, 0.5855, 0.7393], ["O", "4e", 0.5023, 0.6781, 0.9968]], "relaxed_in": "r²SCAN+rVV10", "starting_structure": "a measured one from the Crystallography Open Database"}, "ground_state": {"method": "r²SCAN+rVV10", "program": "dft", "energy_above_hull_meV_per_atom": 8, "band_gap_eV": 6.05, "magnetic_order": "none"}, "notes_on_the_results": {"notes": ["Under pressure the structure rearranges, with atoms moving by up to 0.12 Å, so the numbers that follow may be far off, and don't count as results. With 2% less and more volume (steps of 0.02 in ln V), and the shape and atoms relaxed, the pressure changes by +0.94 and −0.92 GPa, which is a bulk modulus of 46.4 GPa. Each 1% of volume changes a by 0.19%, b by 0.62% and c by 0.22%, and the angles too. The r²SCAN+rVV10 gap changes by +70 meV when squeezed and by −73 meV when stretched, so dE/d ln V is −3.57 eV and dE/dP is 76.8 meV per GPa. The least direct gap changes by +72 meV when squeezed and by −70 meV when stretched, so its dE/d ln V is −3.57 eV and its dE/dP is 76.8 meV per GPa."]}, "run_times": {"this_property": ["r²SCAN+rVV10 relaxation in a fixed cell, 9 runs (76 atoms, 72 k-points): from 43 s (1 step) to 3.7 min (8 steps) on 16 vCPUs, summing to 16 min.", "r²SCAN+rVV10 single point with band energies, 3 runs (76 atoms, 12 k-points, bands at 46 k-points): 19 to 28 s each on 16 vCPUs, summing to 72 s.", "Together these used 4.5 vCPU-hours."]}}